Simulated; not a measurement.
{"formula": "SrCaMgAsP", "space_group": "Cmc2_1", "property": "infrared spectrum", "method": {"name": "r²SCAN+rVV10, from the harmonic vibrations at Γ and the Born charges, with the response to a field in r²SCAN", "program": "dft", "known_error": "In our tests of r²SCAN on 200 measured infrared and Raman lines of 41 crystals, half of the frequencies were within 1.6% and nine in ten within 7%, soft ones worst, but no intensity was compared with a measurement."}, "notes": ["By symmetry, the optical modes are 5A2, seen in Raman spectra alone; and 9A1 + 4B1 + 9B2, seen in both Raman and infrared spectra.", "Only a few kinds of bond are examined in naming a mode's motion, so it may also stretch others.", "The lines are at their harmonic, transverse frequencies. Stability away from Γ wasn't calculated. Intensities are areas, averaged over directions and for a mole of the formula as it's written. A relative one has the largest as 100, and is null where symmetry forbids the line. Brackets give the direction of the field that is absorbed. Only the main shares of the kinetic energy are given.", "The remaining notes are on the crystal's structure and ground state.", "The gap in r²SCAN+rVV10 is typically 20 to 30% too narrow, by our tests."], "caution": "Some of these results are doubtful; see the notes after them.", "structure": {"cell": {"a": 4.305, "b": 16.632, "c": 7.163}, "sites": [["Sr", "4a", 0, 0.2038, 0], ["Ca", "4a", 0, 0.0328, 0.3295], ["Mg", "4a", 0, 0.4041, 0.1667], ["As", "4a", 0, 0.4405, 0.5368], ["P", "4a", 0, 0.168, 0.5753]], "relaxed_in": "r²SCAN+rVV10", "starting_structure": "a calculated one from the Open Quantum Materials Database"}, "values": {"infrared_active_lines": 22, "strongest_line_cm-1": 342, "its_intensity_km_per_mol": 369, "total_intensity_km_per_mol": 2103, "highest_polar_longitudinal_frequency_cm-1": 376, "lines": [{"frequency_cm-1": 83, "symmetry": "A1 (∥ c)", "relative_intensity": 9, "raman_active": true, "kinetic_energy": "Sr 63%, As 26%"}, {"frequency_cm-1": 92, "symmetry": "A2", "relative_intensity": null, "raman_active": true, "kinetic_energy": "Sr 89%"}, {"frequency_cm-1": 102, "symmetry": "B1 (∥ a)", "relative_intensity": 9, "raman_active": true, "kinetic_energy": "Sr 59%, As 25%, Ca 16%"}, {"frequency_cm-1": 103, "symmetry": "B2 (∥ b)", "relative_intensity": 0, "raman_active": true, "kinetic_energy": "Sr 88%"}, {"frequency_cm-1": 107, "symmetry": "A1 (∥ c)", "relative_intensity": 2, "raman_active": true, "kinetic_energy": "Sr 46%, As 23%, Ca 18%"}, {"frequency_cm-1": 125, "symmetry": "A1 (∥ c)", "relative_intensity": 1, "raman_active": true, "kinetic_energy": "Ca 31%, Sr 29%, As 28%"}, {"frequency_cm-1": 134, "symmetry": "A2", "relative_intensity": null, "raman_active": true, "kinetic_energy": "As 91%"}, {"frequency_cm-1": 136, "symmetry": "B2 (∥ b)", "relative_intensity": 0, "raman_active": true, "kinetic_energy": "As 43%, P 24%"}, {"frequency_cm-1": 142, "symmetry": "B2 (∥ b)", "relative_intensity": 57, "raman_active": true, "kinetic_energy": "As 47%, Sr 43%"}, {"frequency_cm-1": 165, "symmetry": "A1 (∥ c)", "relative_intensity": 0, "raman_active": true, "kinetic_energy": "As 44%, Ca 37%"}, {"frequency_cm-1": 168, "symmetry": "B1 (∥ a)", "relative_intensity": 11, "raman_active": true, "kinetic_energy": "As 40%, P 23%, Mg 21%"}, {"frequency_cm-1": 168, "symmetry": "A2", "relative_intensity": null, "raman_active": true, "kinetic_energy": "Ca 86%"}, {"frequency_cm-1": 172, "symmetry": "A2", "relative_intensity": null, "raman_active": true, "kinetic_energy": "P 49%, Mg 34%"}, {"frequency_cm-1": 182, "symmetry": "B2 (∥ b)", "relative_intensity": 2, "raman_active": true, "kinetic_energy": "Ca 39%, As 32%, P 22%"}, {"frequency_cm-1": 185, "symmetry": "A1 (∥ c)", "relative_intensity": 2, "raman_active": true, "kinetic_energy": "P 43%, Ca 23%, As 20%"}, {"frequency_cm-1": 188, "symmetry": "A1 (∥ c)", "relative_intensity": 70, "raman_active": true, "kinetic_energy": "Ca 52%, P 25%"}, {"frequency_cm-1": 191, "symmetry": "B2 (∥ b)", "relative_intensity": 3, "raman_active": true, "kinetic_energy": "Ca 39%, Mg 34%, As 19%"}, {"frequency_cm-1": 205, "symmetry": "B1 (∥ a)", "relative_intensity": 86, "raman_active": true, "kinetic_energy": "Ca 55%, P 24%"}, {"frequency_cm-1": 219, "symmetry": "B2 (∥ b)", "relative_intensity": 5, "raman_active": true, "kinetic_energy": "P 42%, As 23%, Ca 17%"}, {"frequency_cm-1": 222, "symmetry": "A1 (∥ c)", "relative_intensity": 6, "raman_active": true, "kinetic_energy": "Mg 74%", "motion": "stretches Mg–As"}, {"frequency_cm-1": 232, "symmetry": "A1 (∥ c)", "relative_intensity": 85, "raman_active": true, "kinetic_energy": "P 60%, Mg 31%"}, {"frequency_cm-1": 242, "symmetry": "B2 (∥ b)", "relative_intensity": 52, "raman_active": true, "kinetic_energy": "P 65%, Ca 26%"}, {"frequency_cm-1": 278, "symmetry": "B2 (∥ b)", "relative_intensity": 2, "raman_active": true, "kinetic_energy": "Ca 49%, Mg 42%"}, {"frequency_cm-1": 297, "symmetry": "B2 (∥ b)", "relative_intensity": 64, "raman_active": true, "kinetic_energy": "Mg 76%, P 18%", "motion": "stretches Mg–As and Mg–P"}, {"frequency_cm-1": 323, "symmetry": "A1 (∥ c)", "relative_intensity": 3, "raman_active": true, "kinetic_energy": "Mg 56%, P 32%"}, {"frequency_cm-1": 342, "symmetry": "B1 (∥ a)", "relative_intensity": 100, "raman_active": true, "kinetic_energy": "Mg 58%, P 40%", "motion": "stretches Mg–P"}, {"frequency_cm-1": 342, "symmetry": "A2", "relative_intensity": null, "raman_active": true, "kinetic_energy": "Mg 58%, P 42%", "motion": "stretches Mg–P"}]}, "ground_state": {"method": "r²SCAN+rVV10", "program": "dft", "energy_above_hull_meV_per_atom": 1, "magnetic_order": "none"}, "notes_on_the_results": {"notes": ["The second strongest line, at 205 cm⁻¹, is 86% as strong as the strongest, so a small error could make them change places.", "The Born charges, as means over directions and each element's atoms, are 2.40 for Sr, 2.03 for Ca, 1.65 for Mg, −2.99 for As and −3.10 for P. A line's dipole needn't follow from the mean Born charges, since their principal values run from 1.90 to 3.05 for Sr and from 1.52 to 2.29 for Ca."]}, "run_times": {"this_property": ["r²SCAN+rVV10 finite-difference Γ-point phonons with their ground state (10 atoms, 60 k-points): 76 s on 16 vCPUs (Intel Xeon).", "r²SCAN DFPT permittivity and Born charges with their ground state (10 atoms, 60 k-points, 270-point k-mesh for the density and further k-points of its own for the field's response): 59 s on 16 vCPUs (AMD EPYC).", "Together these used 36 vCPU-minutes."]}}